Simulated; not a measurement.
{"formula": "BaS2O7", "space_group": "P-1", "property": "surface energy and band edges", "of": {"face": "(1 0 1)", "termination": "O, with O at 1.08 Å beneath it as cut"}, "method": {"name": "r²SCAN on a slab, with HSE06 for the band edges that are marked so", "program": "dft", "known_error": "In our tests on ten faces, ionisation energies were on average 0.4 eV off in HSE06 and 0.8 in r²SCAN, and up to 1.1 and 1.7 too low (MgO), and seven faces' affinities 0.3 and 0.4 eV off on average, and up to 0.9 and 1.2; the surface energy is untested."}, "notes": ["The band edges are the crystal's own, and leave out the face's states in the gap.", "The cut isn't flat, but goes round some atoms.", "The cut breaks 7.9 Ba–O (2.73 to 3.36 Å) bonds per nm², for the two new faces together.", "The slab is bare and stoichiometric. A learned potential (PET-OMat) chose its cut and starting positions, from which r²SCAN relaxed it, with its middle held. A reconstruction may have been missed.", "The remaining notes are on the crystal's structure and ground state.", "The gap in r²SCAN is typically 20 to 30% too narrow, by our tests."], "caution": "The crystal's structure or ground state is in some doubt; see the notes after the results.", "structure": {"cell": {"a": 5.203, "b": 8.054, "c": 10.243, "alpha": 99.61, "beta": 103.27, "gamma": 109.13}, "sites": [["Ba", "1a", 0, 0, 0], ["Ba", "1h", 0.5, 0.5, 0.5], ["S", "2i", -0.0052, 0.6928, 0.2774], ["S", "2i", 0.1706, 0.6927, 0.78], ["O", "2i", 0.0023, 0.8016, 0.1785], ["O", "2i", 0.1915, 0.2948, 0.6405], ["O", "2i", -0.1071, 0.7045, 0.774], ["O", "2i", 0.1731, 0.5176, 0.8347], ["O", "2i", 0.268, 0.6965, 0.3518], ["O", "2i", 0.2124, 0.6653, 0.6444], ["O", "2i", 0.3996, 0.8409, 0.8898]], "relaxed_in": "r²SCAN", "starting_structure": "a guess, made by putting other elements into another crystal's structure, and relaxing or resizing it with learned potentials", "slab": {"atoms": 100, "thickness_A": 18.9, "surface_cell": {"a": 8.05, "b": 12.51, "gamma": 90.0}}}, "values": {"surface_energy_J_per_m2": 0.17, "ionisation_energy_eV": 8.12, "electron_affinity_eV": 2.18, "ionisation_energy_hse06_eV": 9.03, "electron_affinity_hse06_eV": 2.0, "gap_at_face_eV": 5.46, "filled_surface_states_above_valence_top_eV": 0.49, "tensile_surface_stress_averaged_over_directions_N_per_m": 0.5, "outer_atoms_move_out_from_slab_middle_A": {"O": -0.01}}, "ground_state": {"method": "r²SCAN", "program": "dft", "energy_above_hull_meV_per_atom": 14, "magnetic_order": "none"}, "notes_on_the_results": {"notes": ["The remaining notes are on the crystal's structure and ground state.", "The crystal's relaxation moved far from the starting structure."]}, "run_times": {"this_property": ["The learned potential PET-OMat, first guess at the structure, which DFT may not use (20 atoms): 12 s on 4 vCPUs (Intel Xeon).", "The learned potential PET-OMat, screening and relaxations of candidate slabs, 3 runs (at most 128 atoms): from 2.6 min (1 face) to 12 min (12 faces) on 16 vCPUs, summing to 20 min.", "r²SCAN relaxation in a fixed cell, 8 runs (cell with vacuum): from 2.1 min (40 atoms, 8 k-points, 8 steps) to 45 min (120 atoms, 4 k-points, 20 steps) on 16 vCPUs, summing to 1.8 h.", "r²SCAN single point, 13 runs: from 6 s (20 atoms, 42 k-points) to 3.0 min (120 atoms, 6 k-points, cell with vacuum) on 16 vCPUs, summing to 13 min.", "r²SCAN single point (20 atoms, 32 k-points): 17 s on 4 vCPUs (Intel Xeon).", "r²SCAN single point with band energies, 4 runs (cell with vacuum): from 2.8 min (60 atoms, 8 k-points, bands at 22 k-points) to 11 min (120 atoms, 6 k-points, bands at 17 k-points) on 16 vCPUs, summing to 30 min.", "r²SCAN single point with band energies, 2 runs (20 atoms, bands at 1 k-point): 13 s (18 k-points) and 18 s (24 k-points) on 4 vCPUs (Intel Xeon).", "HSE06 single point with band energies (20 atoms, 18 k-points, bands at 3 k-points): 2.0 min on 16 vCPUs (AMD EPYC).", "HSE06 single point, 2 runs (cell with vacuum): 20 min (40 atoms, 6 k-points) and 21 min (60 atoms, 2 k-points) on 16 vCPUs (AMD EPYC).", "HSE06 single point (80 atoms, 4 k-points, cell with vacuum): 38 min on 32 vCPUs (AMD EPYC).", "Together these used 77 vCPU-hours.", "These runs were for 4 cuts of its faces together."]}}